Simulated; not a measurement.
{"film": "amorphous In–Ga–Zn oxide (In:Ga:Zn = 4:1:1)", "defect": "one added H", "method": "Plane-wave PAW DFT in VASP 6.6.1, with the potentials In_d, Ga_d_GW, Zn, O and H, at 450 eV, in a periodic amorphous cell of about 72 metal atoms, made self-consistent at the one k-point (¼, ¼, ¼). Each run begins with a rough one in PBEsol, which in a charged cell gives a BRMIX warning, as it starts from neutral atoms. Every run is a single point at a structure that r²SCAN relaxed in our DFT code, in a cell that a learned potential had quenched. A defect's structure is a minimum from a search about one site. It needn't be the lowest there, nor its charge the stable one. The cell has one defect for about 100 O, and a uniform background cancels any charge. Its O are matched to the perfect film's by the least movement, which also names any vacant site, and a distance from the defect is from the nearest of that site and its H. r²SCAN and LAK are meta-GGAs, and HSE06 is a screened hybrid. A shift is a core electron's binding energy, as XPS sees it, less its element's mean in the perfect cell. An initial-state shift has no hole, and is that of the depth of r²SCAN's 1s level, for the metals too. A shift with the hole comes from the cost in total energy of taking an electron from one atom's O 1s, In 3d, Ga 2p or Zn 2p shell and out of the cell, while the valence electrons relax, without spin, and the atoms and the other core electrons are held. That cost less the 1s level's depth is set against its mean over eight O, or two atoms of that metal, drawn at random from the perfect cell, and the difference is added to the initial-state shift. A defect's cell is aligned with the perfect one on the levels of the half of the atoms that lie furthest from the defect. The atoms described are any hydroxyl's O, the nearest metal to any H on metal and, where electrons are trapped, the nearby metal or pair of metals whose spheres gain most s electrons in r²SCAN. Beside an H, those must also match the metals that hold the electrons in our DFT code. If that leaves no O or no metal, the most changed one is added, which is that within 4 Å whose 1s level the defect moves most, up or down. In, Ga and Zn count as bonded to O within 2.65, 2.35 and 2.5 Å, and to H within 2.45, 2.2 and 2.25, and H to O within 1.3.", "film's_making": "The film is modelled by 7 cubic, periodic and stoichiometric cells of 174 atoms, with no surface and no hydrogen of their own. A learned potential cooled each from a melt, at 10 K/ps from 1,900 to 700 K, at no pressure. 1 more of this film's cells was dropped for beginning to crystallise. r²SCAN relaxed the cells to zero pressure, though a cube keeps a shear stress of about 1 GPa, and aged them: it put a vacancy (neutral, and +2) or a proton at each O, or a hydride beside each metal atom, relaxed, undid that and relaxed again, and kept any form that was over 0.04 eV lower with no O–O or metal–metal bond. A wider search can still find lower ones. A sputtered or ALD film isn't made so, and its structure may differ.", "known_errors": "An initial-state shift can have the wrong sign beside a defect: in our first 450 or so defects, r²SCAN's hole added 0.4 to 1.0 eV at a hydroxyl, and took 0.3 to 1.0 eV from a metal with trapped electrons, 0.2 ± 0.1 from a hydride's metal and 0.1 ± 0.2 from an O beside a vacancy. Beside a charged defect that was alone, with no free carriers, the shifts would be roughly 0.2 eV higher for each positive charge and lower for each negative one, which can be 100% of them, and that isn't added. The few drawn atoms leave the zero of the shifts with a hole unsure by about 0.04 eV, or 8% of a shift of 0.5 eV. In five defects' cells, a cutoff of 600 eV or four k-points moved r²SCAN's shifts by at most 0.01 eV, or 2% of their mean size. Between gases, such shifts were within about 5% of those of PySCF with all electrons, though each metal had only two or three gases. No larger cell was tried, and no second code has repeated a film.", "lab_check": "Against hydroxyls' measured O 1s shifts in eight crystalline hydroxides and oxyhydroxides, r²SCAN's were 14% (0.16 eV) off on average, mostly too small, which passes our bar of 25%. LAK's and HSE06's were 12% off. In amorphous InGaZnO₄, ZnGa₂O₄ and ZnAl₂O₄, seven separations of O 1s from a metal's line, less the same in that metal's own oxide, were 92% (0.23 eV) off in r²SCAN, which misses that bar, though the sources themselves scatter by 0.1 to 0.3 eV. The shifts of metal–metal bonds in GaSe and InSe had the right sign and were 33% too small, but are too few for a test. No shift at a vacancy or a hydride was checked.", "series": "XPS shifts: added H atoms in amorphous In–Ga–Zn oxide (In:Ga:Zn = 4:1:1)", "cell": {"name": "cell 6, site 170", "atoms_with_no_defect": "In48 Ga12 Zn12 O102", "side_Å": 13.17, "film's_density_g/cm³": 6.37}, "charge": "−1", "hydrogen_is": "a hydroxyl", "atoms_within_4_Å_of_the_defect_or_described_below,_by_their_numbers_in_this_cell,_xyz_in_Å": "H 174: 0.00 0.00 0.00; O 170: -0.76 -0.20 0.59; O 122: 1.32 0.69 -1.16; In 2: 0.15 -1.91 1.53; In 28: -0.34 0.61 -2.38; Zn 71: 1.25 2.21 -0.05; O 155: 1.21 -2.31 -0.24; O 127: -1.85 -0.69 -2.02; O 110: 1.21 -0.24 2.54; In 40: -0.82 1.26 2.40; O 111: -1.70 2.04 -1.34; In 45: -2.92 0.33 -0.51; O 134: -0.18 2.90 1.22; O 147: -2.79 1.80 1.11; O 157: 2.82 1.93 1.13; Ga 50: 2.96 -2.10 -0.56; Ga 53: -1.72 3.28 0.09; O 119: -1.85 -2.35 2.51; In 34: 3.27 0.23 2.17; O 146: 1.15 -0.22 -3.81; In 25: -2.96 -0.58 2.91", "about_this_form": ["Its H is bonded as at charge +1, and metals nearby trap the two further electrons. Except in Ga-rich films with no In, such forms nearly always lie over their site's form at +1 in HSE06, even with the Fermi level at the conduction edge.", "The film doesn't go back once this defect is undone, so its changes include a lasting rearrangement."], "atoms": [{"line": "O 1s of atom 170", "is": "a hydroxyl's O", "neighbours_(and_how_many_O_each_metal_has)": "In at 2.16 Å (6 O), In at 2.32 Å (6 O), In at 2.48 Å (6 O); H at 0.983 Å", "from_the_defect_Å": 0.98, "in_the_perfect_film": "In at 2.07 Å (6 O), In at 2.10 Å (6 O), In at 2.23 Å (6 O)", "moved_from_there_Å": 0.28, "initial-state_shift_in_r²SCAN_eV": 0.65, "of_which_the_change_from_the_perfect_film_eV": 1.32, "shift_with_the_hole_eV": {"r²SCAN": 1.11, "LAK": 1.25, "HSE06": 1.09}}, {"line": "In 3d of atom 40", "is": "a metal with a share of the trapped electrons", "neighbours": "O at 2.12, 2.32, 2.41, 2.41, 2.53 and 2.64 Å; nearest metal In at 2.87 Å", "from_the_defect_Å": 2.83, "in_the_perfect_film": "O at 2.06, 2.08, 2.10, 2.23, 2.45 and 2.48 Å; nearest metal Zn at 2.88 Å", "moved_from_there_Å": 0.41, "s_electrons_gained_in_r²SCAN": 0.12, "initial-state_shift_in_r²SCAN_eV": 0.71, "of_which_the_change_from_the_perfect_film_eV": 0.69, "shift_with_the_hole_eV": {"r²SCAN": 0.09, "LAK": 0.12, "HSE06": 0.03}}, {"line": "In 3d of atom 25", "is": "a metal with a share of the trapped electrons", "neighbours": "O at 2.13, 2.19, 2.21 and 2.24 Å; nearest metal In at 2.87 Å", "from_the_defect_Å": 4.19, "in_the_perfect_film": "O at 2.07, 2.08, 2.13, 2.14 and 2.25 Å; nearest metal Ga at 3.16 Å", "moved_from_there_Å": 0.19, "s_electrons_gained_in_r²SCAN": 0.09, "initial-state_shift_in_r²SCAN_eV": 0.57, "of_which_the_change_from_the_perfect_film_eV": 0.51, "shift_with_the_hole_eV": {"r²SCAN": -0.04, "LAK": -0.07, "HSE06": -0.08}}], "other_atoms_within_4_Å": {"columns": "the atom (and its neighbours), its distance from the defect in Å, its initial-state shift in r²SCAN, and the change in that from the perfect film, in eV", "rows": ["O 122 (In2Zn) 1.89 0.02 0.24", "In 2 (6 O) 2.46 0.37 0.31", "In 28 (5 O) 2.48 -0.04 0.14", "Zn 71 (4 O) 2.54 0.24 -0.05", "O 155 (In2Ga) 2.62 0.24 0.16", "O 127 (In3) 2.82 -0.64 0.17", "O 110 (In3Zn) 2.83 0.20 -0.02", "O 111 (In3Ga) 2.98 -0.24 0.10", "In 45 (6 O) 2.99 -0.32 0.27", "O 134 (InGaZn2) 3.15 0.72 0.04", "O 147 (In2Ga2) 3.50 -0.01 0.15", "O 157 (In2Zn) 3.60 -0.27 0.04", "Ga 50 (4 O) 3.67 0.23 0.09", "Ga 53 (5 O) 3.70 -0.16 0.12", "O 119 (In4) 3.91 0.37 0.23", "In 34 (5 O) 3.93 0.39 -0.06", "O 146 (In3Zn) 3.99 0.40 0.19"]}, "initial-state_shifts_in_r²SCAN_of_the_cell's_101_O_other_than_a_hydroxyl's": {"mean_change_from_the_perfect_film_of_the_10_within_4_Å_eV": 0.13, "greatest_eV": {"here": 0.73, "at_the_same_sites_in_the_perfect_film": 0.69}, "number_over_+0.8_eV": {"here": 0, "at_the_same_sites_in_the_perfect_film": 0}}, "rough_addition_to_the_shifts_beside_the_defect_if_it_were_alone,_with_no_background_or_free_carriers,_as_a_point_charge_in_the_film's_calculated_static_permittivity_eV": -0.19, "mean_seconds_for_one_hole_on_16_vCPUs,_with_the_last_two_starting_from_r²SCAN's_orbitals": {"the start in PBEsol": 240, "r²SCAN": 388, "LAK": 507, "HSE06": 2873}, "run_times": ["r²SCAN ground state, with core levels and field gradients, in VASP, 2 runs (174 to 175 atoms): 667 to 996 s each on 16 vCPUs (AMD EPYC).", "single points with a core hole in r²SCAN, then LAK, then HSE06, in VASP, 3 runs (175 atoms): 2,761 to 5,706 s each on 16 vCPUs (AMD EPYC, Intel Xeon).", "LAK ground state, with core levels and field gradients, in VASP (175 atoms): 789 s on 16 vCPUs (Intel Xeon).", "HSE06 ground state, with core levels and field gradients, in VASP (175 atoms): 2,669 s on 16 vCPUs (Intel Xeon)."]}